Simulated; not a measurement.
{"formula": "YCoF6", "space_group": "C2", "property": "Bader charges", "method": {"name": "r²SCAN+U (U = 2.3 eV on Co), with Bader's analysis of the density", "program": "our DFT code", "known_error": "In our tests on over 100 crystals, our DFT code's and VASP's mean charges of an element differed by 0.01 e in the median, and by about 0.3 e at most, in perchlorates, where our DFT code's match a calculation with all the electrons."}, "notes": ["A Bader charge is not an oxidation state: in a salt it's usually smaller, and in an alloy it also counts how the atoms share the space.", "Our own script averages the atoms' charges, and gives any maximum of the density on a bond between two like atoms of a non-metal or metalloid to those atoms.", "The remaining notes are on the crystal's structure and ground state.", "In our tests on five chlorides and bromides, the gap in r²SCAN with a U was up to 1.5 eV too narrow. We have tested no fluoride, whose gap may be several eV too narrow.", "r²SCAN+U can choose the wrong magnetic order, or give one to a crystal that really has none.", "With a U, an order of the d orbitals can distort a crystal far more than it really does."], "caution": "The crystal's structure or ground state is in some doubt; see the notes after the results.", "values": {"mean_charges_e": {"Y": 2.43, "Co": 2.04, "F": -0.75}, "mean_basin_volumes_Å3": {"Y": 12.6, "Co": 7.1, "F": 15.1}}, "structure": {"cell": {"a": 5.166, "b": 8.736, "c": 4.914, "beta": 90.02}, "sites": [["Y", "2a", 0, 0, 0], ["Co", "2b", 0, 0.3366, 0.5], ["F", "4c", 0.1414, 0.182, 0.7312], ["F", "4c", 0.1612, 0.4813, 0.7326], ["F", "4c", 0.199, 0.84, 0.7352]], "relaxed_in": "r²SCAN+U (U = 2.3 eV on Co)", "starting_structure": "a calculated one from the Alexandria database"}, "ground_state": {"method": "r²SCAN+U", "program": "our DFT code", "energy_above_hull_meV_per_atom": 68, "magnetic_order": "antiferromagnetic"}, "notes_on_the_results": {"notes": ["The remaining notes are on the crystal's structure and ground state.", "The crystal's relaxation began in space group P312 with 8 atoms in the primitive cell, and didn't keep that symmetry."]}, "run_times": {"this_property": ["Our DFT code, r²SCAN+U single point with Bader charges (16 atoms, 168 k-points, spin-polarised): 61 s on 16 vCPUs (AMD EPYC)."]}}